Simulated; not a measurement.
{"formula": "LaNiSb2", "space_group": "P4/nmm", "property": "shifts of the vibrations at Γ with pressure", "method": {"name": "harmonic modes at Γ, from force constants by perturbation theory in r²SCAN, in cells with 2% less and more volume, with the shape and atoms relaxed", "program": "The DFT code, with our own scripts for the modes and their slopes", "known_error": "In our only test on a metal, Sb, the slope was nearly twice the measured one, while in 14 insulators without moments, half of 62 measured slopes, all under 10 cm⁻¹ per GPa, were met within 0.4."}, "notes": ["A Grüneisen parameter is −d ln ν/d ln V, and a slope is that times the frequency over the bulk modulus, both at zero pressure and 0 K.", "A line whose frequency is imaginary or zero is given no shift.", "In our tests, two codes' Grüneisen parameters differed by up to 0.15 for lines above 170 cm⁻¹, and mostly by up to 0.4 for those from 90 to 150, and none under 90 was compared. For a line near 90 cm⁻¹ that pressure softens fast, they were −5.9 and −4.4.", "A negative frequency is an imaginary one.", "The k-points can move a metal's low modes far: in our tests a denser mesh raised one by half in one metal, and made a large imaginary one real in another.", "Wavevectors q are in the reciprocal axes of the conventional cell.", "The values leave out spin–orbit coupling."], "caution": "Some of these results are doubtful; see the notes after them.", "structure": {"origin_choice": 2, "cell": {"a": 4.421, "c": 10.089}, "sites": [["La", "2c", 0.25, 0.25, 0.2426], ["Ni", "2a", 0.75, 0.25, 0], ["Sb", "2b", 0.75, 0.25, 0.5], ["Sb", "2c", 0.25, 0.25, 0.8765]], "relaxed_in": "r²SCAN", "starting_structure": "a calculated one from the Materials Project"}, "values": {"highest_mode_slope_cm-1_per_GPa": null, "highest_mode_gruneisen_parameter": null, "least_gruneisen_parameter_of_modes_from_50_cm-1": null, "modes": [{"frequency_cm-1": -37, "symmetry": "Eg", "allowed_in": "Raman", "gruneisen_parameter": null, "slope_cm-1_per_GPa": null, "kinetic_energy_and_motion": "Sb 47%, Ni 47%"}, {"frequency_cm-1": 59, "symmetry": "Eu", "allowed_in": "infrared", "gruneisen_parameter": null, "slope_cm-1_per_GPa": null, "kinetic_energy_and_motion": "Sb 87%"}, {"frequency_cm-1": 73, "symmetry": "Eg", "allowed_in": "Raman", "gruneisen_parameter": null, "slope_cm-1_per_GPa": null, "kinetic_energy_and_motion": "Sb 65%, La 31%"}, {"frequency_cm-1": 90, "symmetry": "A2u", "allowed_in": "infrared", "gruneisen_parameter": null, "slope_cm-1_per_GPa": null, "kinetic_energy_and_motion": "Sb 77%"}, {"frequency_cm-1": 101, "symmetry": "Eg", "allowed_in": "Raman", "gruneisen_parameter": null, "slope_cm-1_per_GPa": null, "kinetic_energy_and_motion": "La 61%, Sb 35%"}, {"frequency_cm-1": 108, "symmetry": "B1g", "allowed_in": "Raman", "gruneisen_parameter": null, "slope_cm-1_per_GPa": null, "kinetic_energy_and_motion": "Sb 100%"}, {"frequency_cm-1": 110, "symmetry": "A1g", "allowed_in": "Raman", "gruneisen_parameter": null, "slope_cm-1_per_GPa": null, "kinetic_energy_and_motion": "La 100%"}, {"frequency_cm-1": 113, "symmetry": "Eu", "allowed_in": "infrared", "gruneisen_parameter": null, "slope_cm-1_per_GPa": null, "kinetic_energy_and_motion": "La 63%, Ni 21%, Sb 16%"}, {"frequency_cm-1": 134, "symmetry": "A2u", "allowed_in": "infrared", "gruneisen_parameter": null, "slope_cm-1_per_GPa": null, "kinetic_energy_and_motion": "La 59%, Sb 40%"}, {"frequency_cm-1": 135, "symmetry": "A1g", "allowed_in": "Raman", "gruneisen_parameter": null, "slope_cm-1_per_GPa": null, "kinetic_energy_and_motion": "Sb 100%"}, {"frequency_cm-1": 151, "symmetry": "B1g", "allowed_in": "Raman", "gruneisen_parameter": null, "slope_cm-1_per_GPa": null, "kinetic_energy_and_motion": "Ni 100%; stretches Ni–Sb"}, {"frequency_cm-1": 176, "symmetry": "A2u", "allowed_in": "infrared", "gruneisen_parameter": null, "slope_cm-1_per_GPa": null, "kinetic_energy_and_motion": "Ni 73%, Sb 27%; stretches Ni–Sb"}, {"frequency_cm-1": 200, "symmetry": "Eu", "allowed_in": "infrared", "gruneisen_parameter": null, "slope_cm-1_per_GPa": null, "kinetic_energy_and_motion": "Ni 56%, Sb 42%; stretches Ni–Sb"}, {"frequency_cm-1": 203, "symmetry": "Eg", "allowed_in": "Raman", "gruneisen_parameter": null, "slope_cm-1_per_GPa": null, "kinetic_energy_and_motion": "Sb 53%, Ni 45%; stretches Ni–Sb"}], "bulk_modulus_GPa": 73, "percent_change_of_axes_for_1_percent_of_volume": {"a": 0.28, "c": 0.44}}, "ground_state": {"method": "r²SCAN", "program": "dft", "energy_above_hull_meV_per_atom": 43, "magnetic_order": "none"}, "notes_on_the_results": {"notes": ["If it's really a metal, free electrons largely hide the infrared lines.", "An imaginary frequency means that in r²SCAN the crystal would distort along that vibration. Moving the atoms along the vibration at 37i cm⁻¹ would lower the space group to C2/m or P2_1/m, or further, depending on how its components are combined.", "No shift counts as a value, since the structure is unstable as calculated.", "Its harmonic spectrum, by frozen waves, has a mode of 49i cm⁻¹ at q = (1/4, 1/4, 1/4), so the crystal may distort at 0 K, and all of this is for the undistorted structure."]}, "run_times": {"this_property": ["r²SCAN relaxation in a fixed cell, 5 runs (8 atoms, 432 k-points): from 9 s (2 steps) to 12 s (3 steps) on 16 vCPUs, summing to 52 s.", "r²SCAN DFPT Γ-point phonons with their ground state, 3 runs (8 atoms, 432 k-points): 4.3 to 6.6 min each on 16 vCPUs (AMD EPYC), summing to 17 min.", "Together these used 4.8 vCPU-hours."]}}